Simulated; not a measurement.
{"material": "Pm-3m Cu₃Au(100) on Fm-3m ScSb(100)", "family": "joints between two conductors", "design": {"substrate": "ScSb", "film": "Cu3Au", "fit": 1}, "method": "One abrupt interface between two stoichiometric slabs in vacuum, at 0 K, with the film strained to the substrate. Indices are on the axes of each space group's standard setting. Each crystal was relaxed beforehand in r²SCAN+rVV10 in VASP. The learned potential PET-MAD ranked its faces and endings, and with D3 chose the arrangement, and but for magnetic metals and some other magnets set the film's thinning and inner displacements and each slab's far face, which DFT holds as they are. r²SCAN+rVV10 in our DFT code (PAW, 480 eV, dipole correction) relaxed up to 6 Å on each side of the interface, and the same atoms of each slab alone, for up to three pairs of endings. The values are those of the pair with the highest work of separation less the cost of its two cuts, which is the potential's less what the bare slabs gain in DFT.", "check_against_measurements": {"summary": "The works were compared with published values for 30 pairs. The 6 pairs of solid elements, whose values rest on estimated surface energies, were 0.27 J/m² off (root mean square), but the 24 of a metal on a carbide, nitride or boride, mostly measured as liquid drops and then raised by 28% (the median by which the solid metals' calculated surface energies exceed their liquids' measured surface tensions), were 1.3 J/m² too high on average, and their differences hardly beat predicting none (1.15 against 1.26 J/m²). The work functions of 41 faces, nearly all of elements, were 0.31 eV off, and 0.11 eV too low on average. Works between other compounds, and the distance, are unchecked. About a fifth of the library was added after this comparison: most of its magnets, ordered alloys and semimetals, every crystal of over 24 atoms, and those with Pr, Nd or a noble gas.", "properties": {"work of separation": {"bar": "missed, with an error in a change of 1.18 J/m², against a bar of 0.45 and 1.44 for predicting no change", "least_change_taken_as_resolved": "1.45 J/m²"}, "contact potential": {"bar": "missed, with an error in a change of 0.41 eV, against a bar of 0.30 and 0.82 for predicting no change", "least_change_taken_as_resolved": "0.45 eV"}}}, "warnings": ["Nothing tests how far the two crystals would react in time, or whether this interface could be grown. Other faces, endings or oxygen contents can give very different values."], "substrate": {"formula": "ScSb", "space_group": "Fm-3m", "lattice_lengths_A": [5.872, 5.872, 5.872], "face": "(100)", "cells_in_the_ending": 1, "outer_planes_before_relaxing": "ScSb, ScSb at 2.9 Å", "on_the_relaxed_bare_face": "each element's outermost atom lies at a depth of 0.0 Å for Sb and 0.3 Å for Sc", "bare_work_function_eV": 4.32}, "film": {"formula": "Cu3Au", "space_group": "Pm-3m", "lattice_lengths_A": [3.726, 3.726, 3.726], "face": "(100)", "cells_in_the_ending": 1, "outer_planes_before_relaxing": "Cu₂, CuAu at 1.9 Å", "on_the_relaxed_bare_face": "each element's outermost atom lies at a depth of 0.0 Å for Cu and 1.8 Å for Au", "note": "The lattice lengths are the unstrained crystal's, and the bare levels the strained film's.", "bare_work_function_eV": 4.58}, "fit": "5 cells of Cu₃Au(100) on 4 of ScSb(100), with [02-1] along [011], in 69.0 Å² and 112 atoms; the film is strained by −0.3% and −0.3% in the plane and +0.5% along its normal", "values": {"work_of_separation_J_per_m2": 2.0, "shortest_distance_across_A": 2.52, "contact_potential_eV": 0.26}, "standard_errors": {}, "definitions": {"work_of_separation_J_per_m2": "The energy to part the interface into two relaxed slabs, with the film still strained.", "shortest_distance_across_A": "The shortest distance between an atom of the substrate and one of the film.", "contact_potential_eV": "The film's work function less the substrate's, on the bare faces that join."}, "search": ["the learned potential PET-MAD, with D3's dispersion, relaxed 32 placings of 2 pairs of endings, and has a work of separation of 2.30 J/m² for this one", "ScSb ends, before relaxing and in one cell of its face, in ScSb, ScSb at 2.9 Å", "Cu₃Au ends, before relaxing and in one cell of its face, in Cu₂, CuAu at 1.9 Å"], "other_endings": ["in the same DFT with Cu₃Au ending in CuAu, Cu₂ at 1.9 Å, which ranks 0.31 J/m² behind: contact potential +0.58 eV and work of separation 1.68 J/m², with a bare work function of 4.90 eV for Cu₃Au and Au–Sc nearest across (its joined cell's furthest atom, of Cu, moved 0.29 Å)"], "bonding": "shortest distance across 2.52 Å (Cu–Sb, the film's atom first); contacts within 1.17 times their covalent radii and 0.7 Å of both atoms' shortest: Cu–Sb 17.4 per nm² at 2.52–2.94 Å, Cu–Sc 17.4 per nm² at 2.71–3.08 Å", "structure": {"cell_A": [[8.304, 0.0, 0.0], [0.0, 8.304, 0.0], [0.0, 0.0, 38.4]], "symbols": "Sc Sb Sc Sb Sc Sb Sc Sb Sc Sb Sc Sb Sc Sb Sc Sb Sc Sb Sc Sb Sc Sb Sc Sb Sc Sb Sc Sb Sc Sb Sc Sb Cu Au Cu Cu Cu Au Cu Cu Cu Au Cu Cu Cu Au Cu Cu Cu Au Cu Cu Cu Au Cu Cu Cu Au Cu Cu Cu Au Cu Cu Cu Au Cu Cu Cu Au Cu Cu Cu Au Cu Cu Cu Au Cu Cu Cu Au Cu Cu Cu Au Cu Cu Cu Au Cu Cu Cu Au Cu Cu Cu Au Cu Cu Cu Au Cu Cu Cu Au Cu Cu Cu Au Cu Cu", "substrate_atoms": 32, "positions_from_the_learned_potential_A": [[2.07, 2.08, 7.39], [8.3, 0.01, 7.09], [0.0, 0.0, 10.13], [2.08, 2.08, 10.22], [2.07, 2.09, 13.12], [0.01, 8.3, 13.06], [0.04, 8.06, 15.89], [1.84, 2.1, 16.08], [2.07, 6.24, 7.39], [8.3, 4.16, 7.09], [0.0, 4.15, 10.13], [2.08, 6.23, 10.22], [2.08, 6.22, 13.13], [8.29, 4.16, 13.07], [8.26, 4.41, 15.9], [2.31, 6.21, 16.13], [6.23, 2.08, 7.39], [4.15, 0.01, 7.09], [4.15, 0.0, 10.13], [6.23, 2.08, 10.22], [6.24, 2.06, 13.13], [4.14, 0.01, 13.06], [4.11, 0.25, 15.9], [6.47, 2.07, 16.15], [6.23, 6.24, 7.39], [4.15, 4.16, 7.09], [4.15, 4.15, 10.13], [6.23, 6.23, 10.22], [6.22, 6.24, 13.12], [4.16, 4.15, 13.06], [4.19, 3.9, 15.9], [5.98, 6.24, 16.1], [7.02, 2.45, 31.17], [7.85, 4.94, 31.31], [0.38, 3.28, 29.44], [6.19, 4.11, 29.44], [7.02, 2.45, 27.58], [7.85, 4.94, 27.57], [0.37, 3.28, 25.72], [6.19, 4.11, 25.72], [7.02, 2.45, 23.85], [7.85, 4.94, 23.85], [0.38, 3.28, 21.99], [6.19, 4.11, 22.0], [7.02, 2.45, 20.16], [7.82, 4.91, 20.09], [0.42, 3.24, 18.29], [6.17, 4.16, 18.08], [0.38, 7.43, 31.17], [1.2, 1.62, 31.31], [2.04, 8.26, 29.44], [7.85, 0.79, 29.44], [0.37, 7.43, 27.58], [1.2, 1.62, 27.57], [2.03, 8.26, 25.72], [7.85, 0.79, 25.72], [0.37, 7.43, 23.85], [1.2, 1.62, 23.85], [2.03, 8.26, 22.02], [7.85, 0.79, 22.01], [0.37, 7.44, 20.11], [1.22, 1.58, 20.14], [2.05, 8.28, 18.09], [7.81, 0.85, 18.3], [3.7, 0.79, 31.17], [4.53, 3.28, 31.31], [5.36, 1.62, 29.44], [2.87, 2.45, 29.44], [3.7, 0.79, 27.58], [4.52, 3.28, 27.57], [5.36, 1.62, 25.72], [2.86, 2.45, 25.72], [3.69, 0.79, 23.85], [4.52, 3.28, 23.85], [5.34, 1.64, 21.99], [2.88, 2.45, 21.98], [3.7, 0.78, 20.11], [4.56, 3.31, 20.1], [5.24, 1.54, 18.3], [2.93, 2.49, 18.31], [5.36, 5.77, 31.17], [6.19, 8.26, 31.31], [7.02, 6.6, 29.44], [4.53, 7.43, 29.44], [5.36, 5.77, 27.58], [6.19, 8.26, 27.57], [7.02, 6.6, 25.72], [4.52, 7.43, 25.72], [5.36, 5.77, 23.85], [6.19, 8.26, 23.85], [7.02, 6.58, 21.98], [4.52, 7.44, 22.01], [5.36, 5.77, 20.15], [6.18, 8.26, 20.17], [7.15, 6.69, 18.29], [4.56, 7.37, 18.29], [2.04, 4.11, 31.17], [2.87, 6.6, 31.31], [3.7, 4.94, 29.44], [1.2, 5.77, 29.44], [2.03, 4.11, 27.58], [2.86, 6.6, 27.57], [3.69, 4.94, 25.72], [1.2, 5.77, 25.72], [2.03, 4.11, 23.85], [2.86, 6.6, 23.85], [3.69, 4.95, 21.99], [1.19, 5.77, 21.98], [2.03, 4.11, 20.18], [2.85, 6.64, 20.15], [3.64, 4.98, 18.31], [1.15, 5.73, 18.31]], "relaxed_positions_A": [[2.07, 2.08, 7.39], [8.3, 0.01, 7.09], [0.0, 0.0, 10.13], [2.08, 2.08, 10.22], [2.06, 2.09, 13.11], [-0.01, 8.3, 13.06], [0.01, 8.1, 15.9], [1.87, 2.08, 16.09], [2.07, 6.24, 7.39], [8.3, 4.16, 7.09], [0.0, 4.15, 10.13], [2.08, 6.23, 10.22], [2.08, 6.22, 13.12], [8.3, 4.16, 13.06], [8.27, 4.38, 15.9], [2.26, 6.23, 16.13], [6.23, 2.08, 7.39], [4.15, 0.01, 7.09], [4.15, 0.0, 10.13], [6.23, 2.08, 10.22], [6.23, 2.08, 13.13], [4.15, 0.01, 13.06], [4.12, 0.21, 15.9], [6.43, 2.08, 16.17], [6.23, 6.24, 7.39], [4.15, 4.16, 7.09], [4.15, 4.15, 10.13], [6.23, 6.23, 10.22], [6.21, 6.23, 13.12], [4.15, 4.15, 13.06], [4.16, 3.93, 15.9], [6.01, 6.22, 16.13], [7.02, 2.45, 31.29], [7.85, 4.94, 31.43], [0.38, 3.28, 29.56], [6.19, 4.11, 29.56], [7.02, 2.45, 27.7], [7.85, 4.94, 27.69], [0.37, 3.28, 25.84], [6.19, 4.11, 25.84], [7.02, 2.45, 23.97], [7.85, 4.94, 23.97], [0.38, 3.28, 22.08], [6.19, 4.11, 22.08], [7.02, 2.44, 20.22], [7.82, 4.9, 20.16], [0.41, 3.22, 18.33], [6.18, 4.14, 18.13], [0.38, 7.43, 31.29], [1.21, 1.61, 31.43], [2.04, 8.26, 29.56], [7.85, 0.79, 29.56], [0.38, 7.43, 27.7], [1.21, 1.62, 27.69], [2.04, 8.26, 25.84], [7.85, 0.79, 25.84], [0.37, 7.43, 23.97], [1.21, 1.62, 23.97], [2.04, 8.26, 22.1], [7.86, 0.78, 22.1], [0.38, 7.43, 20.16], [1.22, 1.59, 20.21], [2.04, 8.28, 18.14], [7.81, 0.83, 18.36], [3.7, 0.79, 31.29], [4.53, 3.28, 31.43], [5.36, 1.62, 29.56], [2.87, 2.45, 29.56], [3.7, 0.79, 27.7], [4.53, 3.28, 27.69], [5.36, 1.62, 25.84], [2.87, 2.45, 25.84], [3.7, 0.79, 23.97], [4.53, 3.28, 23.97], [5.34, 1.63, 22.07], [2.88, 2.45, 22.06], [3.69, 0.79, 20.16], [4.56, 3.31, 20.16], [5.23, 1.54, 18.33], [2.92, 2.51, 18.34], [5.36, 5.77, 31.29], [6.19, 8.26, 31.43], [7.02, 6.6, 29.56], [4.53, 7.43, 29.56], [5.36, 5.77, 27.7], [6.19, 8.26, 27.69], [7.02, 6.6, 25.84], [4.53, 7.43, 25.84], [5.36, 5.77, 23.97], [6.19, 8.26, 23.97], [7.04, 6.59, 22.07], [4.52, 7.44, 22.1], [5.36, 5.78, 20.21], [6.18, 8.26, 20.24], [7.15, 6.68, 18.34], [4.56, 7.39, 18.35], [2.04, 4.11, 31.29], [2.87, 6.6, 31.43], [3.7, 4.94, 29.56], [1.21, 5.77, 29.56], [2.04, 4.11, 27.7], [2.87, 6.6, 27.69], [3.7, 4.94, 25.84], [1.21, 5.77, 25.84], [2.04, 4.11, 23.97], [2.87, 6.6, 23.97], [3.69, 4.94, 22.09], [1.19, 5.77, 22.06], [2.04, 4.11, 20.21], [2.85, 6.63, 20.22], [3.66, 4.99, 18.35], [1.16, 5.71, 18.34]], "largest_force_eV_per_A": 0.016}, "run_times": ["structure search with the learned potential PET-MAD and D3 (112 atoms): 151 s on 16 vCPUs (AMD EPYC).", "r²SCAN+rVV10 relaxation of a slab in our DFT code, 5 runs (32 to 112 atoms): 35 to 272 s each on 16 vCPUs (AMD EPYC, Intel Xeon).", "r²SCAN+rVV10 single point of a slab in our DFT code, 5 runs (32 to 112 atoms): 12 to 294 s each on 16 vCPUs (AMD EPYC)."]}